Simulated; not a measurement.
{"formula": "Au4SiBi", "space_group": "Cmcm", "property": "Mössbauer parameters", "of": {"nucleus": "197Au"}, "method": {"name": "r²SCAN", "program": "dft", "known_error": "Those of linear gold(I) were 11 to 38% too small, and those of square-planar gold(III) up to 1.9 mm/s off, most of all where the measured one is near zero."}, "notes": ["Spin–orbit coupling is left out, which can move the gradients at and beside Au and Bi. In our tests it moved some heavy elements' by next to nothing, and Bi's in Bi₂Se₃ by over half.", "The line was fitted to shifts from −1.47 to +2.45 mm/s, so one outside that range may be further off."], "values": {"sites": {"Au1": {"isomer_shift_mm_per_s": null, "quadrupole_splitting_mm_per_s": 2.43, "Vzz_1e21_V_per_m2": 21.4, "asymmetry": 0.66, "Vzz_axis": "at 60° to its shortest bond (to Si)"}, "Au2": {"isomer_shift_mm_per_s": null, "quadrupole_splitting_mm_per_s": -2.54, "Vzz_1e21_V_per_m2": -23.5, "asymmetry": 0.35, "Vzz_axis": "along a"}, "Au3": {"isomer_shift_mm_per_s": null, "quadrupole_splitting_mm_per_s": -1.01, "Vzz_1e21_V_per_m2": -9.3, "asymmetry": 0.36, "Vzz_axis": "at 39° to its shortest bond (to Si)"}}}, "structure": {"cell": {"a": 4.5, "b": 19.978, "c": 5.623}, "sites": [["Au", "4a", 0, 0, 0], ["Au", "4c", 0, 0.4423, 0.25], ["Au", "8f", 0, 0.2074, 0.0026], ["Si", "4c", 0, 0.8917, 0.25], ["Bi", "4c", 0, 0.6384, 0.25]], "relaxed_in": "r²SCAN", "starting_structure": "a calculated one from the Alexandria database"}, "ground_state": {"method": "r²SCAN", "program": "dft", "energy_above_hull_meV_per_atom": 72, "magnetic_order": "none"}, "notes_on_the_results": {"notes": ["The parameters are for atoms at rest. Velocities are for the γ ray of 77.3 keV. The splitting has the sign of eQVzz, for the ground level's tabulated quadrupole moment Q of +547 mb (Stone, IAEA, INDC(NDS)-0833, 2021). A site's number counts its element's sites in the structure's order.", "At Au1 the isomer shift comes out as +1.30 mm/s.", "At Au2 the isomer shift comes out as +3.01 mm/s.", "At Au3 the isomer shift comes out as +2.37 mm/s.", "By Löwdin's projections in the DFT code, Au1's d orbitals hold 9.71 electrons, and dxy + dx²−y² − (dxz + dyz)/2 − dz² is −0.02, with z along the axis of Vzz; Au2's d orbitals hold 9.65 electrons, and dxy + dx²−y² − (dxz + dyz)/2 − dz² is +0.13, with z along the axis of Vzz; Au3's d orbitals hold 9.66 electrons, and dxy + dx²−y² − (dxz + dyz)/2 − dz² is +0.02, with z along the axis of Vzz. These counts move charge from anions to cations, so they compare only between sites with like neighbours, and to about 0.03 electron. A positive imbalance makes Vzz more positive, but uneven p orbitals, which aren't counted, often outweigh it.", "The isomer shift is against a source in Pt, from the density at the nucleus by a straight line that is fitted to the measured shifts of 12 sites. It misses those by nearly a fifth of their range, so the shift isn't given as a value.", "The remaining notes are on the crystal's structure and ground state.", "Spin–orbit coupling takes the ground state's density of states at the Fermi level from 0.30 to 0.36 per eV per atom."]}, "run_times": {"this_property": ["r²SCAN single point with electric field gradients (12 atoms, 900 k-points): 3.0 min on 4 vCPUs (Intel Xeon).", "r²SCAN single point with electric field gradients on a coarser k-mesh as a check (12 atoms, 384 k-points): 57 s on 4 vCPUs (Intel Xeon).", "r²SCAN single point (12 atoms, 384 k-points): 22 s on 16 vCPUs (Intel Xeon).", "Together these used 22 vCPU-minutes."]}}